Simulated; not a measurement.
{"formula": "Ba5Sr4", "space_group": "I4/mmm", "property": "relaxed structure and formation energy", "method": {"name": "r²SCAN", "program": "dft", "known_error": "On alloys and other crystals with few anions or none in our tests, it missed measured formation enthalpies by 0.05 eV per atom and volumes by 1.5% on average. Its competing phases and elements may have used any of our builds. Put on one zero, their energies agreed within 0.13 meV per atom in nine of ten, but about one magnetic run in fifty ended in another state."}, "notes": ["A learned potential took the relaxation's first steps, and DFT finished it. No distortion of lower symmetry was looked for, except any that an order of spins or orbitals brings, so the crystal may be unstable against one.", "The hull is built from a list of measured and predicted phases of these elements, in the same method. Most of those were relaxed by a learned potential and then loosely by DFT, which in a few left the potential's cell as it was.", "The states at the Fermi level are averaged over about 0.1 eV.", "A label such as Ba1 counts that element's sites, in the structure's order.", "The formation energy is relative to bcc Ba and fcc Sr (ferromagnetic in r²SCAN, unlike the real metal; the moments lower that metal by about 8 meV per Sr atom)."], "caution": "Some of these results are doubtful; see the notes after them.", "values": {"formation_energy_eV_per_atom": 0.009, "energy_above_hull_meV_per_atom": 25, "cohesive_energy_eV_per_atom": 1.92, "band_gap_eV": 0.0, "states_at_fermi_level_per_eV_per_atom": 1.01, "unenhanced_sommerfeld_coefficient_mJ_per_K2_per_mol_of_atoms": 2.39, "density_g_per_cm3": 3.06, "volume_Å3_per_atom": 62.43, "magnetic_order": "ferromagnetic", "kind_of_order_is_decided_in_this_method": false, "net_moment_μB_per_formula_unit": 0.71, "dimensions_of_bonding": 3, "is_polar": false, "nearest_neighbours_Å": {"Sr–Sr": 4.23, "Ba–Ba": 4.25}, "neighbours": {"Ba1": "4 Ba at 4.25 Å and 8 Sr at 4.52 Å [cuboctahedron]", "Ba2": "6 Ba (1 at 4.25, 1 at 4.37 and 4 at 4.59 Å) and 6 Sr (2 at 4.32 and 4 at 4.53 Å) [cuboctahedron]", "Sr": "4 Sr (2 at 4.23 and 2 at 4.61 Å) and 8 Ba (2 at 4.32, 2 at 4.52 and 4 at 4.53 Å) [cuboctahedron]"}, "lowest_mixture_of_other_formulas": [{"formula": "Ba13Sr2", "space_group": "P-1", "share_of_atoms": 0.616, "formation_energy_eV_per_atom": -0.022, "structure_is_from": "Alexandria"}, {"formula": "BaSr17", "space_group": "C2/m", "share_of_atoms": 0.384, "formation_energy_eV_per_atom": -0.006, "structure_is_by_analogy": true}], "energy_above_that_mixture_meV_per_atom": 25}, "structure": {"cell": {"a": 12.873, "c": 6.781}, "sites": [["Ba", "2a", 0, 0, 0], ["Ba", "8i", 0.3303, 0, 0], ["Sr", "8h", 0.3357, 0.3357, 0]], "relaxed_in": "r²SCAN", "before_relaxation": {"source": "a calculated one from the Alexandria database", "space_group": "I4/mmm", "cell": {"a": 13.14, "c": 6.234}, "sites": [["Ba", "2a", 0, 0, 0], ["Ba", "8i", 0.3305, 0, 0], ["Sr", "8h", 0.3336, 0.3336, 0]]}}, "notes_on_the_results": {"notes": ["Another structure of this formula, one from Alexandria in space group I4/mmm too but with its atoms arranged differently, lies 22 meV per atom below the crystal. That structure has a formation energy of −0.013 eV per atom and 61.0 Å³ per atom, and is listed with 9 atoms in its primitive cell. On its own mesh of k-points, that structure's gap is zero in r²SCAN.", "The magnetic order is undecided, since a rougher run with opposed spins, which are slight within the atomic spheres, ended near or below parallel spins and wasn't followed up. DFT often gives a metal weak moments that the real one lacks, so this one's may not be real."]}, "run_times": {"relaxation_and_ground_state": ["The learned potential PET-MAD, first guess at the structure, which DFT may not use (9 atoms): 12 s on 4 vCPUs (AMD EPYC).", "r²SCAN single point, 6 runs (9 atoms): from 14 s (81 k-points, light settings) to 1.8 min (24 k-points, spin-polarised) on 4 vCPUs (Intel Xeon), summing to 7.5 min.", "r²SCAN single point, 3 runs (18 atoms, 48 k-points, spin-polarised, light settings): 11 to 50 s each on 16 vCPUs, summing to 80 s.", "r²SCAN relaxation, 5 runs (9 atoms): from 6 s (81 k-points, 2 steps) to 76 s (160 k-points, spin-polarised, 4 steps) on 16 vCPUs, summing to 2.6 min.", "r²SCAN single point with band energies (9 atoms, 160 k-points, bands at 50 k-points, spin-polarised): 75 s on 16 vCPUs (Intel Xeon).", "Together these used 1.9 vCPU-hours."]}}